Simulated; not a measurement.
{"formula": "TiV2PtN", "space_group": "P4/mmm", "property": "magnetic ground state among collinear orders", "method": {"name": "r²SCAN", "program": "dft", "known_error": "On metals of V to Ni other than oxides and halides in our tests, it told rightly whether a magnet has a net moment or is an antiferromagnet in 82 of 96, made strong magnets' net moments 14% too large on average, and gave moments to 13 of 22 that have no magnetic order. Its competing phases and elements may have used any of our builds. Put on one zero, their energies agreed within 0.13 meV per atom in nine of ten, but about one magnetic run in fifty ended in another state."}, "notes": ["The moments are spins alone, and a site's is that within a sphere whose radius is about 0.4 of its atom's shortest bond.", "The values with spin–orbit coupling rest on a further run, with no atom moved and the spins started along c. All the others leave it out.", "Plain r²SCAN's moments in the antiferromagnetic metals that we tested were about right where the measured ones are large, but 1 to 2 μB too high where those are about 2 μB or less. Plain r²SCAN also gives moments, small or large, to many metals that have no magnetic order."], "caution": "Some of these results are doubtful; see the notes after them.", "values": {"magnetic_order": "antiferromagnetic", "kind_of_order_is_decided_in_this_method": true, "net_moment_μB_per_formula_unit": 0.0, "site_moments_μB": {"V": [1.08, -1.08], "Pt": [0.09, -0.09, 0.0]}, "with_spin_orbit": {"sizes_of_spin_moments_μB": {"V": 1.08}}, "without_it_on_the_same_k_points": {"sizes_of_spin_moments_μB": {"V": 1.09}}, "list_of_orders": [{"order": "the ground state's order (spins opposed in half of the V–V pairs at 2.78 Å, none of the other V–V pairs at 3.93 Å, all of the bridged V–V pairs at 3.93 Å and none of the V–V pairs at 4.11 Å)", "energy_meV_per_magnetic_atom": -79}, {"order": "spins opposed in half of the V–V pairs at 2.78 Å, all of the other V–V pairs at 3.93 Å, all of the bridged V–V pairs at 3.93 Å and none of the V–V pairs at 4.11 Å", "energy_meV_per_magnetic_atom": -53}, {"order": "spins opposed in half of the V–V pairs at 2.78 Å, all of the other V–V pairs at 3.93 Å, all of the bridged V–V pairs at 3.93 Å and all of the V–V pairs at 4.11 Å", "energy_meV_per_magnetic_atom": -37}, {"order": "parallel spins", "energy_meV_per_magnetic_atom": 0}]}, "structure": {"cell": {"a": 3.931, "c": 4.123}, "sites": [["Ti", "1a", 0, 0, 0], ["V", "2e", 0, 0.5, 0.5], ["Pt", "1c", 0.5, 0.5, 0], ["N", "1b", 0, 0, 0.5]], "relaxed_in": "r²SCAN", "starting_structure": "a calculated one from the Alexandria database"}, "ground_state": {"method": "r²SCAN", "program": "dft", "energy_above_hull_meV_per_atom": 0}, "notes_on_the_results": {"notes": ["By their coarse meshes of k-points, the list's energies can be several meV off.", "Spins are opposed in half of the V–V pairs at 2.78 Å and in half at 3.93 Å. The pairs that N bridges at over 140° are V–N–V at 3.93 Å (180°), all opposed.", "This is the lowest state found from nine collinear starts. The list's distances and energies, per V, are from rougher runs with fewer k-points, on the structure relaxed from parallel spins. With the two compared states relaxed and with the full k-points, this state lies 81 meV per V below parallel spins. The list leaves out further states, from −15.1 up.", "In its magnetic order, a distortion shifts atoms by up to 0.02 Å, which is averaged out in the structure that is given."]}}